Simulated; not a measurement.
{"formula": "CrF4", "space_group": "C2/c", "property": "infrared spectrum", "method": {"name": "r²SCAN+U+rVV10 (U = 1 eV on Cr), from the harmonic vibrations at Γ and the Born charges, with those charges from Berry phases, and with the electronic permittivity in HSE06", "program": "dft", "known_error": "In our tests of r²SCAN on 200 measured infrared and Raman lines of 41 crystals, half of the frequencies were within 1.6% and nine in ten within 7%, soft ones worst, but no intensity was compared with a measurement; none of those tests was on a magnet."}, "notes": ["In our tests HSE06's electronic permittivity was 5% below the measured one in MnO, and 7 to 25% below PBEsol+U's in four oxides.", "By symmetry, the optical modes are 29Ag + 31Bg, seen in Raman spectra alone; and 28Au + 29Bu, seen in infrared spectra alone.", "Only a few kinds of bond are examined in naming a mode's motion, so it may also stretch others.", "The lines are at their harmonic, transverse frequencies. Stability away from Γ wasn't calculated. Intensities are areas, averaged over directions and for a mole of the formula as it's written. A relative one has the largest as 100, and is null where symmetry forbids the line. Brackets give the direction of the field that is absorbed. Only the main shares of the kinetic energy are given.", "The remaining notes are on the crystal's structure and ground state.", "In our tests on five chlorides and bromides, the gap in r²SCAN with a U was up to 1.5 eV too narrow. We have tested no fluoride, whose gap may be several eV too narrow.", "r²SCAN+U+rVV10 can choose the wrong magnetic order, or give one to a crystal that really has none."], "values": {"infrared_active_lines": 57, "strongest_line_cm-1": 501, "its_intensity_km_per_mol": 370, "total_intensity_km_per_mol": 2031, "highest_polar_longitudinal_frequency_cm-1": 831, "lines": [{"frequency_cm-1": 66, "symmetry": "Bg", "relative_intensity": null, "raman_active": true, "kinetic_energy": "F 54%, Cr 46%"}, {"frequency_cm-1": 67, "symmetry": "Ag", "relative_intensity": null, "raman_active": true, "kinetic_energy": "F 66%, Cr 34%"}, {"frequency_cm-1": 72, "symmetry": "Bg", "relative_intensity": null, "raman_active": true, "kinetic_energy": "F 60%, Cr 40%"}, {"frequency_cm-1": 93, "symmetry": "Ag", "relative_intensity": null, "raman_active": true, "kinetic_energy": "F 82%, Cr 18%"}, {"frequency_cm-1": 100, "symmetry": "Ag", "relative_intensity": null, "raman_active": true, "kinetic_energy": "F 54%, Cr 46%"}, {"frequency_cm-1": 100, "symmetry": "Bu (⊥ b)", "relative_intensity": 0, "raman_active": false, "kinetic_energy": "F 63%, Cr 37%"}, {"frequency_cm-1": 106, "symmetry": "Bg", "relative_intensity": null, "raman_active": true, "kinetic_energy": "F 96%"}, {"frequency_cm-1": 108, "symmetry": "Bu (⊥ b)", "relative_intensity": 0, "raman_active": false, "kinetic_energy": "F 65%, Cr 35%"}, {"frequency_cm-1": 109, "symmetry": "Au (∥ b)", "relative_intensity": 0, "raman_active": false, "kinetic_energy": "F 69%, Cr 31%"}, {"frequency_cm-1": 113, "symmetry": "Au (∥ b)", "relative_intensity": 0, "raman_active": false, "kinetic_energy": "F 76%, Cr 24%"}, {"frequency_cm-1": 115, "symmetry": "Bg", "relative_intensity": null, "raman_active": true, "kinetic_energy": "F 98%"}, {"frequency_cm-1": 115, "symmetry": "Bu (⊥ b)", "relative_intensity": 0, "raman_active": false, "kinetic_energy": "F 93%"}, {"frequency_cm-1": 121, "symmetry": "Bg", "relative_intensity": null, "raman_active": true, "kinetic_energy": "F 97%"}, {"frequency_cm-1": 127, "symmetry": "Ag", "relative_intensity": null, "raman_active": true, "kinetic_energy": "F 87%"}, {"frequency_cm-1": 130, "symmetry": "Au (∥ b)", "relative_intensity": 0, "raman_active": false, "kinetic_energy": "F 96%"}, {"frequency_cm-1": 133, "symmetry": "Bu (⊥ b)", "relative_intensity": 0, "raman_active": false, "kinetic_energy": "F 93%"}, {"frequency_cm-1": 135, "symmetry": "Au (∥ b)", "relative_intensity": 0, "raman_active": false, "kinetic_energy": "F 98%"}, {"frequency_cm-1": 144, "symmetry": "Bu (⊥ b)", "relative_intensity": 0, "raman_active": false, "kinetic_energy": "F 91%"}, {"frequency_cm-1": 146, "symmetry": "Bg", "relative_intensity": null, "raman_active": true, "kinetic_energy": "F 83%, Cr 17%"}, {"frequency_cm-1": 152, "symmetry": "Ag", "relative_intensity": null, "raman_active": true, "kinetic_energy": "F 52%, Cr 48%"}, {"frequency_cm-1": 154, "symmetry": "Ag", "relative_intensity": null, "raman_active": true, "kinetic_energy": "F 81%, Cr 19%"}, {"frequency_cm-1": 158, "symmetry": "Bg", "relative_intensity": null, "raman_active": true, "kinetic_energy": "F 54%, Cr 46%"}, {"frequency_cm-1": 159, "symmetry": "Au (∥ b)", "relative_intensity": 0, "raman_active": false, "kinetic_energy": "F 91%"}, {"frequency_cm-1": 171, "symmetry": "Bg", "relative_intensity": null, "raman_active": true, "kinetic_energy": "F 71%, Cr 29%"}, {"frequency_cm-1": 175, "symmetry": "Ag", "relative_intensity": null, "raman_active": true, "kinetic_energy": "F 93%"}, {"frequency_cm-1": 176, "symmetry": "Ag", "relative_intensity": null, "raman_active": true, "kinetic_energy": "F 92%"}, {"frequency_cm-1": 179, "symmetry": "Bu (⊥ b)", "relative_intensity": 0, "raman_active": false, "kinetic_energy": "F 86%"}, {"frequency_cm-1": 180, "symmetry": "Au (∥ b)", "relative_intensity": 0, "raman_active": false, "kinetic_energy": "F 94%"}, {"frequency_cm-1": 180, "symmetry": "Bg", "relative_intensity": null, "raman_active": true, "kinetic_energy": "F 83%, Cr 17%"}, {"frequency_cm-1": 184, "symmetry": "Bu (⊥ b)", "relative_intensity": 2, "raman_active": false, "kinetic_energy": "F 79%, Cr 21%"}, {"frequency_cm-1": 190, "symmetry": "Au (∥ b)", "relative_intensity": 2, "raman_active": false, "kinetic_energy": "F 87%"}, {"frequency_cm-1": 191, "symmetry": "Ag", "relative_intensity": null, "raman_active": true, "kinetic_energy": "F 75%, Cr 25%"}, {"frequency_cm-1": 191, "symmetry": "Bu (⊥ b)", "relative_intensity": 0, "raman_active": false, "kinetic_energy": "F 97%"}, {"frequency_cm-1": 192, "symmetry": "Ag", "relative_intensity": null, "raman_active": true, "kinetic_energy": "F 94%"}, {"frequency_cm-1": 196, "symmetry": "Bg", "relative_intensity": null, "raman_active": true, "kinetic_energy": "F 91%"}, {"frequency_cm-1": 198, "symmetry": "Au (∥ b)", "relative_intensity": 0, "raman_active": false, "kinetic_energy": "F 91%"}, {"frequency_cm-1": 204, "symmetry": "Au (∥ b)", "relative_intensity": 0, "raman_active": false, "kinetic_energy": "F 82%, Cr 18%"}, {"frequency_cm-1": 213, "symmetry": "Bg", "relative_intensity": null, "raman_active": true, "kinetic_energy": "F 90%"}, {"frequency_cm-1": 219, "symmetry": "Bu (⊥ b)", "relative_intensity": 1, "raman_active": false, "kinetic_energy": "F 95%"}, {"frequency_cm-1": 223, "symmetry": "Au (∥ b)", "relative_intensity": 2, "raman_active": false, "kinetic_energy": "F 82%, Cr 18%"}, {"frequency_cm-1": 223, "symmetry": "Ag", "relative_intensity": null, "raman_active": true, "kinetic_energy": "F 91%"}, {"frequency_cm-1": 226, "symmetry": "Bg", "relative_intensity": null, "raman_active": true, "kinetic_energy": "F 91%"}, {"frequency_cm-1": 229, "symmetry": "Bu (⊥ b)", "relative_intensity": 0, "raman_active": false, "kinetic_energy": "F 72%, Cr 28%"}, {"frequency_cm-1": 236, "symmetry": "Ag", "relative_intensity": null, "raman_active": true, "kinetic_energy": "F 97%"}, {"frequency_cm-1": 243, "symmetry": "Au (∥ b)", "relative_intensity": 2, "raman_active": false, "kinetic_energy": "F 75%, Cr 25%"}, {"frequency_cm-1": 245, "symmetry": "Ag", "relative_intensity": null, "raman_active": true, "kinetic_energy": "F 88%"}, {"frequency_cm-1": 246, "symmetry": "Bg", "relative_intensity": null, "raman_active": true, "kinetic_energy": "F 90%"}, {"frequency_cm-1": 247, "symmetry": "Bu (⊥ b)", "relative_intensity": 0, "raman_active": false, "kinetic_energy": "F 98%"}, {"frequency_cm-1": 257, "symmetry": "Au (∥ b)", "relative_intensity": 1, "raman_active": false, "kinetic_energy": "F 88%"}, {"frequency_cm-1": 261, "symmetry": "Bu (⊥ b)", "relative_intensity": 1, "raman_active": false, "kinetic_energy": "F 87%"}, {"frequency_cm-1": 262, "symmetry": "Bg", "relative_intensity": null, "raman_active": true, "kinetic_energy": "F 86%"}, {"frequency_cm-1": 265, "symmetry": "Au (∥ b)", "relative_intensity": 5, "raman_active": false, "kinetic_energy": "F 81%, Cr 19%"}, {"frequency_cm-1": 269, "symmetry": "Bg", "relative_intensity": null, "raman_active": true, "kinetic_energy": "F 89%"}, {"frequency_cm-1": 276, "symmetry": "Bu (⊥ b)", "relative_intensity": 4, "raman_active": false, "kinetic_energy": "F 74%, Cr 26%"}, {"frequency_cm-1": 278, "symmetry": "Ag", "relative_intensity": null, "raman_active": true, "kinetic_energy": "F 95%"}, {"frequency_cm-1": 283, "symmetry": "Bu (⊥ b)", "relative_intensity": 8, "raman_active": false, "kinetic_energy": "F 58%, Cr 42%"}, {"frequency_cm-1": 288, "symmetry": "Au (∥ b)", "relative_intensity": 0, "raman_active": false, "kinetic_energy": "F 85%, Cr 15%"}, {"frequency_cm-1": 293, "symmetry": "Ag", "relative_intensity": null, "raman_active": true, "kinetic_energy": "F 71%, Cr 29%"}, {"frequency_cm-1": 296, "symmetry": "Bu (⊥ b)", "relative_intensity": 6, "raman_active": false, "kinetic_energy": "F 93%"}, {"frequency_cm-1": 296, "symmetry": "Bg", "relative_intensity": null, "raman_active": true, "kinetic_energy": "F 83%, Cr 17%"}, {"frequency_cm-1": 298, "symmetry": "Ag", "relative_intensity": null, "raman_active": true, "kinetic_energy": "F 72%, Cr 28%"}, {"frequency_cm-1": 301, "symmetry": "Bu (⊥ b)", "relative_intensity": 20, "raman_active": false, "kinetic_energy": "F 72%, Cr 28%"}, {"frequency_cm-1": 303, "symmetry": "Ag", "relative_intensity": null, "raman_active": true, "kinetic_energy": "F 80%, Cr 20%"}, {"frequency_cm-1": 305, "symmetry": "Bg", "relative_intensity": null, "raman_active": true, "kinetic_energy": "F 71%, Cr 29%"}, {"frequency_cm-1": 307, "symmetry": "Bu (⊥ b)", "relative_intensity": 5, "raman_active": false, "kinetic_energy": "F 79%, Cr 21%"}, {"frequency_cm-1": 311, "symmetry": "Au (∥ b)", "relative_intensity": 0, "raman_active": false, "kinetic_energy": "F 80%, Cr 20%"}, {"frequency_cm-1": 312, "symmetry": "Bg", "relative_intensity": null, "raman_active": true, "kinetic_energy": "F 97%"}, {"frequency_cm-1": 320, "symmetry": "Au (∥ b)", "relative_intensity": 1, "raman_active": false, "kinetic_energy": "F 92%"}, {"frequency_cm-1": 330, "symmetry": "Bg", "relative_intensity": null, "raman_active": true, "kinetic_energy": "F 79%, Cr 21%"}, {"frequency_cm-1": 342, "symmetry": "Ag", "relative_intensity": null, "raman_active": true, "kinetic_energy": "F 93%"}, {"frequency_cm-1": 347, "symmetry": "Bu (⊥ b)", "relative_intensity": 0, "raman_active": false, "kinetic_energy": "F 87%"}, {"frequency_cm-1": 350, "symmetry": "Bu (⊥ b)", "relative_intensity": 2, "raman_active": false, "kinetic_energy": "F 82%, Cr 18%"}, {"frequency_cm-1": 350, "symmetry": "Ag", "relative_intensity": null, "raman_active": true, "kinetic_energy": "F 97%"}, {"frequency_cm-1": 353, "symmetry": "Au (∥ b)", "relative_intensity": 3, "raman_active": false, "kinetic_energy": "F 84%, Cr 16%"}, {"frequency_cm-1": 358, "symmetry": "Au (∥ b)", "relative_intensity": 1, "raman_active": false, "kinetic_energy": "F 87%"}, {"frequency_cm-1": 361, "symmetry": "Bg", "relative_intensity": null, "raman_active": true, "kinetic_energy": "F 78%, Cr 22%"}, {"frequency_cm-1": 367, "symmetry": "Ag", "relative_intensity": null, "raman_active": true, "kinetic_energy": "F 91%"}, {"frequency_cm-1": 372, "symmetry": "Bu (⊥ b)", "relative_intensity": 8, "raman_active": false, "kinetic_energy": "F 85%, Cr 15%"}, {"frequency_cm-1": 388, "symmetry": "Au (∥ b)", "relative_intensity": 0, "raman_active": false, "kinetic_energy": "F 80%, Cr 20%"}, {"frequency_cm-1": 397, "symmetry": "Bg", "relative_intensity": null, "raman_active": true, "kinetic_energy": "F 80%, Cr 20%"}, {"frequency_cm-1": 414, "symmetry": "Ag", "relative_intensity": null, "raman_active": true, "kinetic_energy": "F 95%", "motion": "stretches Cr–F"}, {"frequency_cm-1": 422, "symmetry": "Bg", "relative_intensity": null, "raman_active": true, "kinetic_energy": "F 98%", "motion": "stretches Cr–F"}, {"frequency_cm-1": 423, "symmetry": "Ag", "relative_intensity": null, "raman_active": true, "kinetic_energy": "F 74%, Cr 26%"}, {"frequency_cm-1": 475, "symmetry": "Au (∥ b)", "relative_intensity": 1, "raman_active": false, "kinetic_energy": "F 91%", "motion": "stretches Cr–F"}, {"frequency_cm-1": 480, "symmetry": "Au (∥ b)", "relative_intensity": 10, "raman_active": false, "kinetic_energy": "Cr 75%, F 25%", "motion": "stretches Cr–F"}, {"frequency_cm-1": 483, "symmetry": "Bu (⊥ b)", "relative_intensity": 7, "raman_active": false, "kinetic_energy": "F 94%", "motion": "stretches Cr–F"}, {"frequency_cm-1": 494, "symmetry": "Bg", "relative_intensity": null, "raman_active": true, "kinetic_energy": "Cr 71%, F 29%", "motion": "stretches Cr–F"}, {"frequency_cm-1": 496, "symmetry": "Ag", "relative_intensity": null, "raman_active": true, "kinetic_energy": "Cr 52%, F 48%", "motion": "stretches Cr–F"}, {"frequency_cm-1": 496, "symmetry": "Bu (⊥ b)", "relative_intensity": 53, "raman_active": false, "kinetic_energy": "F 80%, Cr 20%", "motion": "stretches Cr–F"}, {"frequency_cm-1": 496, "symmetry": "Ag", "relative_intensity": null, "raman_active": true, "kinetic_energy": "F 60%, Cr 40%", "motion": "stretches Cr–F"}, {"frequency_cm-1": 501, "symmetry": "Bu (⊥ b)", "relative_intensity": 100, "raman_active": false, "kinetic_energy": "F 81%, Cr 19%", "motion": "stretches Cr–F"}, {"frequency_cm-1": 501, "symmetry": "Bg", "relative_intensity": null, "raman_active": true, "kinetic_energy": "F 80%, Cr 20%", "motion": "stretches Cr–F"}, {"frequency_cm-1": 509, "symmetry": "Au (∥ b)", "relative_intensity": 3, "raman_active": false, "kinetic_energy": "Cr 66%, F 34%", "motion": "stretches Cr–F"}, {"frequency_cm-1": 513, "symmetry": "Bg", "relative_intensity": null, "raman_active": true, "kinetic_energy": "F 94%", "motion": "stretches Cr–F"}, {"frequency_cm-1": 527, "symmetry": "Bu (⊥ b)", "relative_intensity": 67, "raman_active": false, "kinetic_energy": "F 90%", "motion": "stretches Cr–F"}, {"frequency_cm-1": 536, "symmetry": "Au (∥ b)", "relative_intensity": 57, "raman_active": false, "kinetic_energy": "F 86%", "motion": "stretches Cr–F"}, {"frequency_cm-1": 585, "symmetry": "Ag", "relative_intensity": null, "raman_active": true, "kinetic_energy": "F 86%", "motion": "stretches Cr–F"}, {"frequency_cm-1": 591, "symmetry": "Bg", "relative_intensity": null, "raman_active": true, "kinetic_energy": "F 97%", "motion": "stretches Cr–F"}, {"frequency_cm-1": 598, "symmetry": "Bu (⊥ b)", "relative_intensity": 3, "raman_active": false, "kinetic_energy": "F 94%", "motion": "stretches Cr–F"}, {"frequency_cm-1": 601, "symmetry": "Au (∥ b)", "relative_intensity": 2, "raman_active": false, "kinetic_energy": "F 95%", "motion": "stretches Cr–F"}, {"frequency_cm-1": 618, "symmetry": "Bg", "relative_intensity": null, "raman_active": true, "kinetic_energy": "F 91%", "motion": "stretches Cr–F"}, {"frequency_cm-1": 736, "symmetry": "Bu (⊥ b)", "relative_intensity": 38, "raman_active": false, "kinetic_energy": "F 80%, Cr 20%", "motion": "stretches Cr–F"}, {"frequency_cm-1": 737, "symmetry": "Bg", "relative_intensity": null, "raman_active": true, "kinetic_energy": "F 83%, Cr 17%", "motion": "stretches Cr–F"}, {"frequency_cm-1": 738, "symmetry": "Ag", "relative_intensity": null, "raman_active": true, "kinetic_energy": "F 80%, Cr 20%", "motion": "stretches Cr–F"}, {"frequency_cm-1": 741, "symmetry": "Au (∥ b)", "relative_intensity": 62, "raman_active": false, "kinetic_energy": "F 78%, Cr 22%", "motion": "stretches Cr–F"}, {"frequency_cm-1": 742, "symmetry": "Bu (⊥ b)", "relative_intensity": 37, "raman_active": false, "kinetic_energy": "F 81%, Cr 19%", "motion": "stretches Cr–F"}, {"frequency_cm-1": 745, "symmetry": "Ag", "relative_intensity": null, "raman_active": true, "kinetic_energy": "F 73%, Cr 27%", "motion": "stretches Cr–F"}, {"frequency_cm-1": 748, "symmetry": "Bg", "relative_intensity": null, "raman_active": true, "kinetic_energy": "F 71%, Cr 29%", "motion": "stretches Cr–F"}, {"frequency_cm-1": 749, "symmetry": "Au (∥ b)", "relative_intensity": 0, "raman_active": false, "kinetic_energy": "F 79%, Cr 21%", "motion": "stretches Cr–F"}, {"frequency_cm-1": 770, "symmetry": "Bg", "relative_intensity": null, "raman_active": true, "kinetic_energy": "F 74%, Cr 26%", "motion": "stretches Cr–F"}, {"frequency_cm-1": 772, "symmetry": "Au (∥ b)", "relative_intensity": 4, "raman_active": false, "kinetic_energy": "F 69%, Cr 31%", "motion": "stretches Cr–F"}, {"frequency_cm-1": 775, "symmetry": "Ag", "relative_intensity": null, "raman_active": true, "kinetic_energy": "F 66%, Cr 34%", "motion": "stretches Cr–F"}, {"frequency_cm-1": 777, "symmetry": "Bu (⊥ b)", "relative_intensity": 9, "raman_active": false, "kinetic_energy": "F 68%, Cr 32%", "motion": "stretches Cr–F"}, {"frequency_cm-1": 785, "symmetry": "Au (∥ b)", "relative_intensity": 9, "raman_active": false, "kinetic_energy": "F 66%, Cr 34%", "motion": "stretches Cr–F"}, {"frequency_cm-1": 797, "symmetry": "Ag", "relative_intensity": null, "raman_active": true, "kinetic_energy": "F 69%, Cr 31%", "motion": "stretches Cr–F"}, {"frequency_cm-1": 799, "symmetry": "Bu (⊥ b)", "relative_intensity": 5, "raman_active": false, "kinetic_energy": "F 66%, Cr 34%", "motion": "stretches Cr–F"}, {"frequency_cm-1": 822, "symmetry": "Bg", "relative_intensity": null, "raman_active": true, "kinetic_energy": "F 63%, Cr 37%", "motion": "stretches Cr–F"}]}, "structure": {"cell": {"a": 14.182, "b": 9.485, "c": 7.118, "beta": 102.51}, "sites": [["Cr", "8f", 0.0028, 0.2398, 0.4971], ["Cr", "8f", 0.1913, 0.4978, 0.6156], ["F", "4e", 0, 0.3174, 0.25], ["F", "4e", 0, 0.8222, 0.25], ["F", "8f", 0.0664, 0.1008, 0.103], ["F", "8f", 0.0669, 0.4106, 0.6058], ["F", "8f", 0.109, 0.3503, -0.0011], ["F", "8f", 0.1143, 0.1683, 0.5101], ["F", "8f", 0.1855, 0.4298, 0.3617], ["F", "8f", 0.2098, 0.0976, 0.8906], ["F", "8f", 0.2443, 0.346, 0.7133]], "relaxed_in": "r²SCAN+U+rVV10 (U = 1 eV on Cr)", "starting_structure": "a measured one from the Crystallography Open Database"}, "ground_state": {"method": "r²SCAN+U+rVV10", "program": "dft", "energy_above_hull_meV_per_atom": 0, "magnetic_order": "antiferromagnetic"}, "notes_on_the_results": {"notes": ["The Born charges, as means over directions and each element's atoms, are 4.10 for Cr and −1.02 for F. A line's dipole needn't follow from the mean Born charges, since their principal values run from −2.83 to −0.36 for F.", "The remaining notes are on the crystal's structure and ground state.", "Its volume ends 6% smaller than in the measured structure from which it began. The calculation leaves out thermal and zero-point expansion."]}, "run_times": {"this_property": ["r²SCAN+U+rVV10 finite-difference Γ-point phonons with their ground state (40 atoms, 60 k-points, spin-polarised): 87 min on 16 vCPUs (AMD EPYC).", "r²SCAN+U+rVV10 single point with Berry-phase polarisation, 61 runs (40 atoms, 150 k-points, spin-polarised): 97 s to 3.9 min each on 16 vCPUs (AMD EPYC), summing to 3.3 h.", "HSE06 single point (40 atoms, 24 k-points, spin-polarised): 23 min on 16 vCPUs (AMD EPYC).", "HSE06 DFPT permittivity and Born charges with their ground state (40 atoms, 24 k-points, further k-points of its own for the field's response, spin-polarised): 25 min on 32 vCPUs (AMD EPYC).", "Together these used 96 vCPU-hours."]}}